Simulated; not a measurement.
{"formula": "AmHf(BO3)2", "space_group": "R-3c", "property": "electric field gradients and quadrupole couplings", "method": {"name": "r²SCAN", "program": "dft", "known_error": "In our tests on 74 crystals, none a known magnet or with a U, 83 quadrupole couplings lay typically 10% from the measured ones, but small ones can be far off, and in four salts with nearly degenerate d orbitals Fe's Mössbauer splittings were mostly 1.6 to 3 times too large."}, "notes": ["The gradients are for atoms at rest. Vzz is the tensor's principal value of largest size. A coupling is the size of eQVzz/h, for the isotope's tabulated quadrupole moment Q (Stone, IAEA, INDC(NDS)-0833, 2021).", "Spin–orbit coupling is left out, which can move the gradients at and beside Am and Hf. In our tests it moved some heavy elements' by next to nothing, and Bi's in Bi₂Se₃ by over half.", "The gradients are those of the magnetic state, whose order, uneven filling of the orbitals or slight distortion can give a site a gradient or an asymmetry that the structure's symmetry forbids. Where it makes a site's atoms differ, the largest is given. An NQR line leaves out the hyperfine field of that order, which would split it.", "The remaining notes are on the crystal's structure and ground state.", "Nearly all the compounds of Am from which the hull is built are copies of like elements' compounds, so a missing competing phase is likelier than usual.", "A partly filled 5f shell has several states in r²SCAN, and a calculation can end in one that is up to 0.1 eV per atom above the lowest, with another gap and another ranking of the magnetic orders. In our tests against measurement, r²SCAN bound trivalent americium too weakly, by about 0.8 eV for each Am atom, and tetravalent by 0.4. So it can make americium divalent where it really isn't.", "The ground state's moments on americium are the spins alone, without the orbital moments that spin–orbit coupling brings. In trivalent americium, the usual kind, the orbital moment cancels the spin, so americium may really have no moment.", "r²SCAN puts the filled 5f levels of americium too high and the empty ones too low, so the real gap may be much wider than r²SCAN's, as it was by 1.5 to 2 eV in our tests of three dioxides.", "With spin–orbit coupling a gap in r²SCAN is usually too narrow, so it needn't be nearer the real one than the gap without.", "r²SCAN can choose the wrong magnetic order, or give one to a crystal that really has none."], "caution": "Some of these results are doubtful; see the notes after them.", "structure": {"cell": {"a": 5.036, "c": 33.281}, "sites": [["Am", "6a", 0, 0, 0.25], ["Hf", "6b", 0, 0, 0], ["B", "12c", 0, 0, 0.1303], ["O", "36f", 0.0366, 0.4265, 0.2964]], "relaxed_in": "r²SCAN", "starting_structure": "a guess, made by putting other elements into another crystal's structure, with its cell estimated from like compounds, by learned potentials and a fit to DFT's volumes"}, "values": {"sites": {"Am": {"Vzz_1e21_V_per_m2": null}, "Hf": {"Vzz_1e21_V_per_m2": -3.51, "asymmetry": 0.0, "isotope": "177Hf", "quadrupole_coupling_size_MHz": 286, "highest_NQR_line_MHz": 61.4}, "B": {"Vzz_1e21_V_per_m2": 2.71, "asymmetry": 0.0, "Vzz_axis": "along c", "isotope": "11B", "quadrupole_coupling_size_MHz": 2.66, "highest_NQR_line_MHz": 1.33}, "O": {"Vzz_1e21_V_per_m2": -5.44, "asymmetry": 0.99, "isotope": "17O", "quadrupole_coupling_size_MHz": 3.37, "highest_NQR_line_MHz": 0.893}}}, "ground_state": {"method": "r²SCAN", "program": "dft", "energy_above_hull_meV_per_atom": 18, "magnetic_order": "ferromagnetic", "kind_of_order_is_decided_in_this_method": false}, "notes_on_the_results": {"notes": ["In 10²¹ V/m², Vzz comes out as −17.1 (asymmetry 0.00) at Am. That isn't given as a value, since the f shell may be partly filled, and this calculation can't be relied on for which of its orbitals are filled.", "By Löwdin's projections, B's p orbital along the axis of Vzz holds 0.51 electrons, and the two across it 0.64 each on average. These counts move charge from anions to cations, so they compare only between sites with like neighbours, and to about 0.03 electron. In our tests an imbalance of under 0.2 electron followed the gradient poorly.", "Where the asymmetry is near 1, Vzz's sign and axis say little.", "The remaining notes are on the crystal's structure and ground state.", "The magnetic order is undecided, since the lowest states are too close to rank with confidence.", "The gap depends on the order: in r²SCAN and on the same k-points, another state, with opposed spins and no net moment, has a gap that is 0.09 eV wider."]}, "run_times": {"this_property": ["r²SCAN single point with electric field gradients (20 atoms, 200 k-points, spin-polarised): 27 s on 16 vCPUs (Intel Xeon).", "r²SCAN single point (20 atoms, 200 k-points, spin-polarised): 39 s on 16 vCPUs (Intel Xeon).", "Together these used 18 vCPU-minutes."]}}